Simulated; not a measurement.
{"formula": "C28H24O4", "space_group": "P-1", "property": "Bader charges", "method": {"name": "r²SCAN+rVV10, with Bader's analysis of the density", "program": "our DFT code", "known_error": "In our tests on over 100 crystals, our DFT code's and VASP's mean charges of an element differed by 0.01 e in the median, and by about 0.3 e at most, in perchlorates, where our DFT code's match a calculation with all the electrons."}, "notes": ["Sites are numbered by element in the order of the structure's list, and are given only where an element's atoms differ by 0.05 e or more.", "A Bader charge is not an oxidation state: in a salt it's usually smaller, and in an alloy it also counts how the atoms share the space.", "Our own script averages the atoms' charges, and gives any maximum of the density on a bond between two like atoms of a non-metal or metalloid to those atoms.", "The remaining notes are on the crystal's structure and ground state.", "In a crystal of molecules, the gap in r²SCAN+rVV10 was typically 35 to 45% narrower than by G₀W₀ in our tests."], "values": {"mean_charges_e": {"C": 0.11, "H": 0.06, "O": -1.17}, "charges_of_unlike_sites_e": {"C1": 0.47, "C2": 1.03, "C3": -0.01, "C4": -0.07, "C5": 0.0, "C6": -0.01, "C7": 0.37, "C8": -0.04, "C9": -0.05, "C10": -0.05, "C11": -0.04, "C12": 0.03, "C13": -0.02, "C14": -0.05, "H1": 0.06, "H2": 0.03, "H3": 0.06, "H4": 0.06, "H5": 0.06, "H6": 0.04, "H7": 0.05, "H8": 0.05, "H9": 0.08, "H10": 0.1, "H11": 0.11, "H12": 0.09, "O1": -1.15, "O2": -1.2}, "mean_basin_volumes_Å3": {"C": 10.2, "H": 6.4, "O": 16.5}}, "structure": {"cell": {"a": 5.416, "b": 8.101, "c": 12.174, "alpha": 87.59, "beta": 79.99, "gamma": 86.54}, "sites": [["C", "2i", 0.0246, 0.3202, 0.3501], ["C", "2i", 0.0194, 0.3148, 0.1414], ["C", "2i", 0.0651, 0.7324, 0.7412], ["C", "2i", 0.1389, 0.7369, 0.9398], ["C", "2i", 0.2171, 0.4348, 0.3638], ["C", "2i", 0.26, 0.8407, 0.699], ["C", "2i", 0.2791, 0.8502, 0.5854], ["C", "2i", 0.281, 0.8945, 0.3137], ["C", "2i", 0.2888, 0.2981, 0.7662], ["C", "2i", 0.3197, 0.838, 0.2055], ["C", "2i", 0.3262, 0.2403, 0.6584], ["C", "2i", 0.4353, 0.9322, 0.4935], ["C", "2i", 0.4597, 0.8581, 0.382], ["C", "2i", 0.4646, 0.2582, 0.8353], ["H", "2i", 0.0625, 0.692, 0.0234], ["H", "2i", 0.1479, 0.8718, 0.9375], ["H", "2i", 0.1317, 0.5535, 0.3947], ["H", "2i", 0.1134, 0.97, 0.3445], ["H", "2i", 0.1199, 0.3731, 0.7963], ["H", "2i", 0.1799, 0.8695, 0.1531], ["H", "2i", 0.185, 0.2663, 0.606], ["H", "2i", 0.3313, 0.3841, 0.4241], ["H", "2i", 0.332, 0.6858, 0.9165], ["H", "2i", 0.337, 0.4577, 0.2839], ["H", "2i", 0.373, 0.9026, 0.7473], ["H", "2i", 0.4343, 0.3036, 0.9195], ["O", "2i", 0.1049, 0.7486, 0.556], ["O", "2i", 0.2059, 0.3946, 0.1107]], "relaxed_in": "r²SCAN+rVV10", "starting_structure": "a measured one from the Crystallography Open Database"}, "ground_state": {"method": "r²SCAN+rVV10", "program": "our DFT code", "energy_above_hull_meV_per_atom": 204, "magnetic_order": "none"}, "notes_on_the_results": {"notes": ["The basins leave out 3% of the cell, where the density is under 0.001 electrons per bohr³.", "The remaining notes are on the crystal's structure and ground state.", "Its volume ends 7% smaller than in the measured structure from which it began. The calculation leaves out thermal and zero-point expansion."]}, "run_times": {"this_property": ["Our DFT code, r²SCAN+rVV10 single point with Bader charges (56 atoms, 84 k-points): 48 s on 16 vCPUs (Intel Xeon)."]}}